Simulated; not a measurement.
{"reaction": "[Ru(H₂O)₆]³⁺ + NH₃ ⇌ [Ru(NH₃)(H₂O)₅]³⁺ + H₂O", "what": "Binding of NH₃, to give Ru(III) with 1 × ammonia, at a net charge of +3", "ligand": {"name": "ammonia", "as_a_neutral_molecule": "NH₃", "SMILES_without_its_movable_protons,_and_with_its_donors_numbered": "[NH3:1]"}, "about": "An equilibrium in water at 25 °C and infinite dilution, of the sort that decides what wet etches, cleans and polishes dissolve and keep in solution. A complex here has one central atom, and is given in its lowest form found, with whatever number of bound waters that has. Ions and ligands are crossed to fill series, so many of these species would really precipitate, polymerise or react further, or form too slowly to be seen, and none of that is considered.", "series": ["Binding of NH₃, to give M(III) with 1 × ammonia, at a net charge of +3", "Binding of L, with a charge of 0, to give Ru(III) with 1 × L, at a net charge of +3", "Binding of NH₃, to give Ru(III) with n × ammonia, at a net charge of +3"], "method": {"solvent": "There are two models of the water, both inside a continuum. The fuller one gives each solute 12 explicit outer waters, beyond any that are bound to its centre. The other has no outer waters. The continuum has no hydrogen bonds, and hydrates small or highly charged ions too weakly, so without outer waters a reaction that neutralises charge is often too favourable by many powers of ten.", "structures": "The learned potential OrbMol-v2, with a cheap continuum and corrections from DFT, searched the number of bound waters, the donors, the protons' places, the shape and the conformation. The lowest forms were then relaxed in B3LYP-D4 by PySCF, in C-PCM water with SMD's radii, with def2-SVP on H to F, def2-TZVP on heavier atoms (less the main groups' f functions), and diffuse functions on N, chalcogens and halogens. They were ranked by their free energy in ωB97M-V, the main method, less 8 kJ/mol for each bound water, which is our estimate of its gain from outer waters. The lowest was given outer waters, as were any close second and any likely form with one or two more bound waters, which may last only among outer ones. The lowest of those was then taken, by that method and the potential's vibrations, or by DFT's own where those were in doubt. It's used in every method. The model with no outer waters uses the form from which that cluster was begun, which needn't be its own lowest. Except under its clusters, a species is described below as it is with no outer waters.", "outer_waters": "The learned potential searched about 250 arrangements of the outer waters on that form, and B3LYP-D4 relaxed the whole of the likeliest cluster in which the solute keeps its protons and ligands. Its vibrations are from one-sided differences of DFT's forces, less the potential's estimate of their anharmonic error. A solute X has the chemical potential of X(H₂O)₁₂, less that of (H₂O)₁₂ at a twelfth of the liquid's concentration. One minimum so stands for the liquid's many arrangements. Bound waters may come off as it relaxes, which leaves more than 12 outer ones, and those further ones are subtracted at water's own chemical potential. The solute's conformation isn't searched again among the waters, so it may keep an inner hydrogen bond that they would really open. A free ligand, or an ion with only water's ligands, usually has the mean of two or three independent searches. Any CCSD(T) value with outer waters is ωB97M-V's, plus what CCSD(T) changes in the reaction without them, in which each proton is for this counted as H₃O⁺ less H₂O. There is none if a species has another form among the waters.", "free_energies": "All methods share the terms for nuclear motion: a rigid rotor with B3LYP-D4's unscaled harmonic vibrations, from differences of its forces, with Grimme's free-rotor entropy for modes under about 100 cm⁻¹. Small imaginary wavenumbers, which waters' nearly free turns often give, count as real. The terms include the spin's multiplicity and the symmetry number, which for a complex and its clusters is that of its donors on the nearest ideal polyhedron, halved if it's chiral and its ligand isn't. A linear complex has the whole molecule's, if that is larger. Other forms, conformers and orbital degeneracy aren't counted. Solutes are at 1 mol/L, and water is the pure liquid.", "energies": "Final energies are single points by PySCF, in the def2-TZVPD basis with density fitting, in SMD's continuum of water at 25 °C, with SMD18's radii for Br and I and at least 2 Å for each metal. Elements past Kr have def2's scalar-relativistic core potentials, and there is no other relativity, no spin–orbit coupling and no counterpoise correction. The second continuum is C-PCM, with 1.2 times the van der Waals radii (1.32 Å for H, and at least 2.4 Å for metals) and no surface tensions. The values in a vacuum are on the same structures. There most ions with two or more negative charges don't bind their last electrons, which only the basis holds in. Open shells are unrestricted. Several fillings of the centre's open shell were tried where its levels lie close.", "water": "With outer waters, a water molecule's chemical potential is the step from (H₂O)₁₂ to (H₂O)₁₃, by the means of about 16 searches of each. Without them, it's that of one molecule in the continuum, at 55.34 mol/L.", "properties": "Charges, spins and Wiberg's bond orders are of ωB97M-V's orbitals in SMD, in intrinsic atomic orbitals that are built on the free atoms' Hartree–Fock orbitals. The frontier levels are that calculation's too, where the lowest empty one is often a diffuse state, and the dipole is about the centre of mass.", "tests": "Of 464 species that were searched again with twice the starts, 13 came out over 14 kJ/mol lower with outer waters, which is 2.5 powers of ten in a constant, and 13 as much higher. The largest fall was 25 kJ/mol. Of 925 searches of outer waters on ions that had several, 1 ended over 25 kJ/mol above their middle one, or the lower of two. Such a stray is left out, but wouldn't be noticed in a complex with a ligand, which nearly always has only one. In 189 reactions with no outer waters, ωB97M-V/def2-QZVPPD was 2.9 kJ/mol from the main method on average (4.2% of their free energies' mean size). In 189 reactions with no outer waters, ωB97M-V by Psi4 was 0.9 kJ/mol from the main method on average (1.3% of their free energies' mean size).", "runs": "The runs below include those on rival forms, whose warnings needn't apply to the forms that are used."}, "results": [{"model": "with 12 outer waters", "equation": "[Ru(H₂O)₆]³⁺ + NH₃ ⇌ [Ru(NH₃)(H₂O)₅]³⁺ + H₂O", "known_error": "Against 553 binding constants that were measured, or follow from measured constants, ωB97M-V's values with 12 outer waters were 2.5 powers of ten off on average (50% of their mean size), with a mean error of +1.8. The other methods' average misses were: PBE0-D3(BJ) 3.3, r²SCAN-D4 2.9, CCSD(T) 2.5 (on 131). Between like-charged cases that differ only in the ion or the ligand, the 2741 changes were off by 67% of their measured mean size, and 92% of the 1754 of a power of ten or more had the right sign. Within one oxidation state, the 2708 changes were off by 67% of their measured mean size, and 92% of the 1736 of a power of ten or more had the right sign. The check of ωB97M-V, whose marks were 2 powers of ten, 50% and 85%, was missed. For the 270 with a ligand that we class, like this one, as binding by one donor, the mean error was +0.3, with a standard deviation of 1.9. For the 23 with this ligand, the mean error was +1.3, with a standard deviation of 1.1. Too few have this case's charges or this ion to give an error for those.", "scatter": "Independent searches of one solute's outer waters scatter by about 6 kJ/mol, which here is a standard deviation of about 1.3 in the value.", "log₁₀ K of binding": {"ωB97M-V": 10.5, "PBE0-D3(BJ)": 10.8, "r²SCAN-D4": 10.0}, "agreement": "The 3 methods agree in sign, and span 0.8, or 8% of ωB97M-V's value. They share the structures and the model of the water, whose errors aren't in that spread."}, {"model": "with no outer waters", "equation": "[Ru(H₂O)₆]³⁺ + NH₃ ⇌ [Ru(NH₃)(H₂O)₅]³⁺ + H₂O", "known_error": "Against 553 binding constants that were measured, or follow from measured constants, ωB97M-V's values with no outer waters were 9.3 powers of ten off on average (185% of their mean size), with a mean error of +9.3. The other methods' average misses were: PBE0-D3(BJ) 10.0, r²SCAN-D4 10.1, LC-ωPBE-D3(BJ) 10.4, CCSD(T) 9.1 (on 188). Between like-charged cases that differ only in the ion or the ligand, the 2741 changes were off by 121% of their measured mean size, and 93% of the 1754 of a power of ten or more had the right sign. Within one oxidation state, the 2708 changes were off by 120% of their measured mean size, and 93% of the 1736 of a power of ten or more had the right sign. The check of ωB97M-V, whose marks were 2 powers of ten, 50% and 85%, was missed. For the 270 with a ligand that we class, like this one, as binding by one donor, the mean error was +6.9, with a standard deviation of 5.1. For the 23 with this ligand, the mean error was +3.0, with a standard deviation of 1.5. Too few have this case's charges or this ion to give an error for those.", "log₁₀ K of binding": {"ωB97M-V": 12.1, "PBE0-D3(BJ)": 13.4, "r²SCAN-D4": 12.8, "LC-ωPBE-D3(BJ)": 13.3}, "agreement": "The 4 methods agree in sign, and span 1.3, or 11% of ωB97M-V's value. They share the structures and the model of the water, whose errors aren't in that spread.", "in_another_continuum": {"ωB97M-V in C-PCM": 14.5}}], "free_energy's_parts_kJ_per_mol": {"ωB97M-V energy in a vacuum": -94.9, "ωB97M-V SMD solvation": 18.9, "B3LYP-D4 nuclear motion, with spin and symmetry": 6.9, "total with no outer waters": -69.0, "ωB97M-V change to the model with outer waters": 9.1, "total with 12 outer waters": -59.9}, "species": [{"species": "[Ru(H₂O)₆]³⁺", "spin": "doublet", "spins_tried": ["doublet"], "ωB97M-V_⟨S²⟩": 0.752, "coordination_number": 6, "shape": "octahedral", "bonds_to_the_centre": [{"donor": "H₂O", "B3LYP-D4_lengths_Å": [2.025, 2.026, 2.033, 2.034, 2.084, 2.084], "ωB97M-V_bond_orders": [0.41, 0.41, 0.41, 0.41, 0.35, 0.35]}], "ωB97M-V_charges_e": {"Ru": 1.47, "H₂O, on average": 0.26}, "ωB97M-V_spin_on_the_centre": 0.92, "most_positive_proton": {"on": "O", "ωB97M-V_charge_e": 0.459, "B3LYP-D4_bond_length_Å": 0.975}, "ωB97M-V_levels_eV": {"highest filled": -10.667, "lowest empty": -1.834}, "ωB97M-V_dipole_D": 0.03, "ωB97M-V_SMD_solvation_energy_kJ_per_mol": -1990.6, "B3LYP-D4_zero_point_energy_kJ_per_mol": 409.2, "symmetry_number": 24, "searched": {"relaxations by the learned potential": 396, "constitutions ranked by DFT": 6, "forms that DFT began to relax": 10}, "its_clusters_with_outer_waters": [{"hydrogen_bonds_given_to_the_outer_waters": 12, "hydrogen_bonds_taken_from_them": 2, "ωB97M-V_charge_on_them_e": 0.99, "B3LYP-D4_bonds_to_the_centre_Å": {"H₂O": [2.018, 2.02, 2.039, 2.05, 2.105, 2.11]}, "ωB97M-V_chemical_potential_less_that_with_no_outer_waters_kJ_per_mol": -108.7}, {"hydrogen_bonds_given_to_the_outer_waters": 12, "hydrogen_bonds_taken_from_them": 2, "ωB97M-V_charge_on_them_e": 0.98, "B3LYP-D4_bonds_to_the_centre_Å": {"H₂O": [2.026, 2.027, 2.041, 2.057, 2.096, 2.103]}, "ωB97M-V_chemical_potential_less_that_with_no_outer_waters_kJ_per_mol": -104.3}, {"hydrogen_bonds_given_to_the_outer_waters": 12, "hydrogen_bonds_taken_from_them": 2, "ωB97M-V_charge_on_them_e": 1.02, "B3LYP-D4_bonds_to_the_centre_Å": {"H₂O": [2.021, 2.027, 2.031, 2.058, 2.094, 2.121]}, "ωB97M-V_chemical_potential_less_that_with_no_outer_waters_kJ_per_mol": -104.6}]}, {"species": "NH₃", "spin": "singlet", "most_positive_proton": {"on": "N", "ωB97M-V_charge_e": 0.304, "B3LYP-D4_bond_length_Å": 1.023}, "ωB97M-V_most_negative_donor's_charge_e": -0.91, "ωB97M-V_levels_eV": {"highest filled": -10.225, "lowest empty": 1.528}, "ωB97M-V_dipole_D": 2.06, "ωB97M-V_SMD_solvation_energy_kJ_per_mol": -13.8, "B3LYP-D4_zero_point_energy_kJ_per_mol": 88.7, "symmetry_number": 3, "searched": {"relaxations by the learned potential": 88, "constitutions ranked by DFT": 1, "forms that DFT began to relax": 1}, "its_clusters_with_outer_waters": [{"hydrogen_bonds_given_to_the_outer_waters": 0, "hydrogen_bonds_taken_from_them": 1, "ωB97M-V_charge_on_them_e": -0.11, "ωB97M-V_chemical_potential_less_that_with_no_outer_waters_kJ_per_mol": 13.4}, {"hydrogen_bonds_given_to_the_outer_waters": 0, "hydrogen_bonds_taken_from_them": 1, "ωB97M-V_charge_on_them_e": -0.12, "ωB97M-V_chemical_potential_less_that_with_no_outer_waters_kJ_per_mol": 7.4}, {"hydrogen_bonds_given_to_the_outer_waters": 1, "hydrogen_bonds_taken_from_them": 1, "ωB97M-V_charge_on_them_e": -0.1, "ωB97M-V_chemical_potential_less_that_with_no_outer_waters_kJ_per_mol": 12.0}]}, {"species": "[Ru(NH₃)(H₂O)₅]³⁺", "spin": "doublet", "spins_tried": ["doublet"], "ωB97M-V_⟨S²⟩": 0.752, "coordination_number": 6, "shape": "octahedral", "opposite_each_other": ["H₂O and H₂O", "H₂O and H₂O", "H₂O and NH₃"], "bonds_to_the_centre": [{"donor": "NH₃", "B3LYP-D4_lengths_Å": [2.078], "ωB97M-V_bond_orders": [0.5]}, {"donor": "H₂O", "B3LYP-D4_lengths_Å": [2.031, 2.032, 2.037, 2.038, 2.131], "ωB97M-V_bond_orders": [0.41, 0.41, 0.4, 0.4, 0.28]}], "ωB97M-V_charges_e": {"Ru": 1.41, "NH₃": 0.34, "H₂O, on average": 0.25}, "ωB97M-V_spin_on_the_centre": 0.93, "most_positive_proton": {"on": "O", "ωB97M-V_charge_e": 0.459, "B3LYP-D4_bond_length_Å": 0.975}, "ωB97M-V_levels_eV": {"highest filled": -10.648, "lowest empty": -1.697}, "ωB97M-V_dipole_D": 3.99, "ωB97M-V_SMD_solvation_energy_kJ_per_mol": -1954.7, "B3LYP-D4_zero_point_energy_kJ_per_mol": 444.2, "symmetry_number": 4, "searched": {"relaxations by the learned potential": 396, "constitutions ranked by DFT": 6, "forms that DFT began to relax": 10}, "B3LYP-D4_harmonic_wavenumbers_cm⁻¹": "77 102 127 157 170 172 186 197 199 205 217 240 242 265 281 384 406 422 430 449 495 496 506 513 528 617 755 782 809 818 824 858 909 1321 1582 1585 1609 1612 1616 1622 1656 3423 3524 3528 3686 3689 3692 3699 3719 3766 3767 3767 3772 3789", "B3LYP-D4_atoms_Å": "Ru 0.000 0.000 0.000; N -1.871 -0.574 -0.697; H -2.512 0.222 -0.785; H -1.823 -1.020 -1.620; H -2.323 -1.249 -0.069; O -0.405 1.940 -0.445; O 0.781 -0.312 -1.855; O 1.914 0.549 0.760; O 0.423 -1.923 0.500; O -0.727 0.329 1.876; H -0.859 2.160 -1.279; H 0.323 2.578 -0.327; H 1.678 0.031 -2.022; H 0.245 -0.123 -2.647; H 1.960 1.455 1.115; H 2.645 0.480 0.122; H 0.186 -2.639 -0.118; H 1.320 -2.105 0.837; H -1.571 -0.073 2.150; H -0.099 0.223 2.613", "its_clusters_with_outer_waters": [{"hydrogen_bonds_given_to_the_outer_waters": 11, "hydrogen_bonds_taken_from_them": 1, "ωB97M-V_charge_on_them_e": 0.91, "B3LYP-D4_bonds_to_the_centre_Å": {"NH₃": [2.086], "H₂O": [2.033, 2.036, 2.039, 2.048, 2.151]}, "ωB97M-V_chemical_potential_less_that_with_no_outer_waters_kJ_per_mol": -94.9}], "the_first_cluster's_B3LYP-D4_atoms_Å": "Ru 0.000 0.000 0.000; N -1.660 -0.615 -1.104; H -2.169 -1.359 -0.613; H -2.327 0.146 -1.259; H -1.411 -0.978 -2.028; O -0.750 1.903 0.083; O 1.019 0.552 -1.671; O 1.675 0.610 1.205; O 0.788 -1.878 -0.099; O -1.010 -0.482 1.700; H -1.195 2.207 -0.769; H -0.036 2.558 0.315; H 1.926 0.172 -1.854; H 0.520 0.625 -2.536; H 1.839 1.581 1.094; H 2.489 0.105 0.956; H 0.661 -2.361 -0.982; H 1.757 -1.880 0.110; H -1.680 -1.218 1.618; H -0.426 -0.631 2.499; O 1.446 3.253 0.804; H 1.430 3.864 1.587; H 1.936 3.715 0.107; O 3.392 -0.503 -2.227; H 4.040 0.075 -2.657; H 3.281 -1.290 -2.817; O -0.247 -5.679 -2.109; H -1.203 -5.825 -2.189; H -0.019 -6.039 -1.237; O -1.910 2.472 -2.204; H -1.429 1.939 -2.880; H -1.866 3.390 -2.512; O 0.469 -3.056 -2.395; H 0.217 -4.007 -2.288; H 1.343 -3.049 -2.851; O -2.767 -2.384 1.160; H -2.466 -3.288 1.341; H -3.643 -2.320 1.574; O 0.799 -0.511 3.616; H 1.246 -1.350 3.806; H 1.360 -0.064 2.947; O 2.905 -2.768 -3.672; H 2.822 -2.671 -4.635; H 3.564 -3.469 -3.545; O -1.061 -1.767 -4.283; H -0.561 -2.297 -3.614; H -1.985 -2.050 -4.205; O 1.373 4.911 2.949; H 0.478 5.006 3.312; H 1.905 4.590 3.696; O -0.431 0.810 -3.857; H 0.006 1.171 -4.643; H -0.718 -0.114 -4.092; O 3.375 -1.272 0.351; H 3.614 -1.035 -0.578; H 4.143 -1.711 0.747"}], "run_times": ["a search by a learned potential (OrbMol-v2, with a cheap continuum), with single points by B3LYP-D4 in C-PCM water in PySCF, 6 runs (3 to 23 atoms): 18 to 195 s each on 8 vCPUs (AMD EPYC, Intel Xeon).", "relaxation of the likeliest forms by B3LYP-D4 in C-PCM water, in PySCF, 4 runs (19 to 20 atoms): 747 to 1,005 s each on 8 vCPUs (AMD EPYC, Intel Xeon).", "a search by a learned potential (OrbMol-v2, with a cheap continuum), with single points and forces by B3LYP-D4 in C-PCM water in PySCF, 2 runs (19 to 20 atoms): 139 to 160 s each on 8 vCPUs (AMD EPYC, Intel Xeon).", "relaxation of the likeliest forms by B3LYP-D4 in C-PCM water, in PySCF, 2 runs (3 to 4 atoms): 17 to 23 s each on 4 vCPUs (AMD EPYC).", "vibrations by B3LYP-D4 in C-PCM water, in PySCF, 2 runs (3 to 4 atoms): 5 to 7 s each on 4 vCPUs (AMD EPYC).", "def2-TZVPD single points in PySCF, in four functionals in SMD water, and in ωB97M-V also in C-PCM and a vacuum, 10 runs (3 to 20 atoms): 11 to 653 s each on 4 vCPUs (AMD EPYC, Intel Xeon).", "vibrations by B3LYP-D4 in C-PCM water, in PySCF, 2 runs (19 to 20 atoms): 388 to 417 s each on 16 vCPUs (AMD EPYC).", "a search of outer waters by a learned potential (OrbMol-v2, with a cheap continuum), 7 runs (40 to 56 atoms): 514 to 1,204 s each on 32 vCPUs (AMD EPYC).", "relaxation with outer waters by B3LYP-D4 in C-PCM water, in PySCF, 7 runs (40 to 56 atoms): 252 to 1,447 s each on 16 vCPUs (AMD EPYC, Intel Xeon).", "vibrations with outer waters by B3LYP-D4 in C-PCM water, in PySCF, 15 runs (40 to 56 atoms): 763 to 1,882 s each on 32 vCPUs (AMD EPYC, Intel Xeon).", "def2-TZVPD single points in PySCF, in three functionals in SMD water, 4 runs (55 to 56 atoms): 1,145 to 2,246 s each on 16 vCPUs (AMD EPYC).", "def2-TZVPD single points in PySCF, in three functionals in SMD water, 3 runs (40 atoms): 663 to 699 s each on 8 vCPUs (AMD EPYC)."]}